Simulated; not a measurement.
{"formula": "Mg2Pd5Au", "space_group": "I4/mmm", "property": "Bader charges", "method": {"name": "r²SCAN, with Bader's analysis of the density", "program": "our DFT code", "known_error": "In our tests on over 100 crystals, our DFT code's and VASP's mean charges of an element differed by 0.01 e in the median, and by about 0.3 e at most, in perchlorates, where our DFT code's match a calculation with all the electrons."}, "notes": ["A Bader charge is not an oxidation state: in a salt it's usually smaller, and in an alloy it also counts how the atoms share the space.", "Our own script averages the atoms' charges, and gives any maximum of the density on a bond between two like atoms of a non-metal or metalloid to those atoms.", "Electrons between the atoms, as in an electride, count as an atom's unless the density has a maximum there.", "The values leave out spin–orbit coupling."], "values": {"mean_charges_e": {"Mg": 1.63, "Pd": -0.52, "Au": -0.67}, "mean_basin_volumes_Å3": {"Mg": 5.4, "Pd": 18.6, "Au": 20.5}}, "structure": {"cell": {"a": 5.638, "c": 7.807}, "sites": [["Mg", "4c", 0, 0.5, 0], ["Pd", "2a", 0, 0, 0], ["Pd", "8f", 0.25, 0.25, 0.25], ["Au", "2b", 0, 0, 0.5]], "relaxed_in": "r²SCAN", "starting_structure": "a calculated one from the Alexandria database"}, "ground_state": {"method": "r²SCAN", "program": "our DFT code", "energy_above_hull_meV_per_atom": 13, "magnetic_order": "none"}, "run_times": {"this_property": ["Our DFT code, r²SCAN single point with Bader charges (8 atoms, 9×9×9 k-mesh): 19 s on 4 vCPUs (AMD EPYC)."]}}